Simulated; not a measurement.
{"formula": "C7H7N3O2", "space_group": "Pc", "property": "relaxed structure and formation energy", "method": {"name": "r²SCAN+rVV10", "program": "dft", "known_error": "On molecular and organic crystals with hydrogen in our tests, none with a Hubbard U, it put 14 formation energies 0.1 eV per atom below their measured enthalpies, and made volumes 5% too small, on average. Its competing phases and elements may have used any of our builds. Put on one zero, their energies agreed within 0.13 meV per atom in nine of ten, but about one magnetic run in fifty ended in another state."}, "notes": ["The hull is built from a list of measured and predicted phases of these elements, in the same method. Most of those were relaxed by a learned potential and then loosely by DFT, which in a few left the potential's cell as it was.", "The formation energy leaves out zero-point energy, which matters with so much hydrogen, and in our tests those of compounds rich in N–H bonds lay 0.06 to 0.19 eV per atom below their measured enthalpies.", "The cohesive energy is relative to free atoms, and not to free molecules.", "An organic compound can lie far above the hull and still keep, since its bonds change only over high barriers.", "The groups are judged by their atoms' distances, and leave out bonds to metals.", "A label such as C1 counts that element's sites, in the structure's order.", "The formation energy is relative to graphite, H₂ molecules, O₂ molecules and N₂ molecules.", "Our list of phases has no other structure of this formula, so none was compared."], "caution": "Some of these results are doubtful; see the notes after them.", "structure": {"cell": {"a": 3.653, "b": 6.288, "c": 15.122, "beta": 97.52}, "sites": [["C", "2a", 0, -0.0072, 0], ["C", "2a", 0.035, 0.2045, 0.8395], ["C", "2a", 0.1261, 0.1157, 0.431], ["C", "2a", 0.1433, 0.0084, 0.3508], ["C", "2a", 0.7716, 0.3109, 0.0669], ["C", "2a", 0.8925, 0.2076, 0.9912], ["C", "2a", 0.9072, 0.3104, 0.9089], ["H", "2a", 0.0464, 0.2822, 0.7761], ["H", "2a", 0.2185, 0.2787, 0.4389], ["H", "2a", 0.4772, 0.2612, 0.6348], ["H", "2a", 0.5189, 0.506, 0.6884], ["H", "2a", 0.7532, 0.2145, 0.1262], ["H", "2a", 0.8126, 0.4731, 0.9001], ["H", "2a", 0.9828, 0.0875, 0.5627], ["O", "2a", 0.3248, 0.0175, 0.2108], ["O", "2a", 0.3407, 0.3116, 0.2864], ["N", "2a", 0.277, 0.1179, 0.2789], ["N", "2a", 0.593, 0.4069, 0.6402], ["N", "2a", 0.6876, 0.4887, 0.5657]], "relaxed_in": "r²SCAN+rVV10", "before_relaxation": {"source": "a measured one from the Crystallography Open Database", "space_group": "Pc", "cell": {"a": 3.707, "b": 6.396, "c": 15.405, "beta": 95.06}, "sites": [["C", "2a", 0, 0.0026, 0], ["C", "2a", 0.0179, 0.1934, 0.8381], ["C", "2a", 0.1201, 0.1112, 0.4321], ["C", "2a", 0.132, 0.0132, 0.3524], ["C", "2a", 0.7752, 0.3243, 0.0644], ["C", "2a", 0.8905, 0.2112, 0.9889], ["C", "2a", 0.8957, 0.3035, 0.9068], ["H", "2a", 0.0243, 0.2551, 0.7836], ["H", "2a", 0.191, 0.2499, 0.4398], ["H", "2a", 0.5508, 0.261, 0.6382], ["H", "2a", 0.6214, 0.4631, 0.6847], ["H", "2a", 0.7647, 0.2534, 0.1169], ["H", "2a", 0.8161, 0.4405, 0.8984], ["H", "2a", 0.9916, 0.0604, 0.5542], ["O", "2a", 0.3136, 0.0344, 0.2127], ["O", "2a", 0.3313, 0.3169, 0.2901], ["N", "2a", 0.2655, 0.128, 0.2801], ["N", "2a", 0.6106, 0.3909, 0.6374], ["N", "2a", 0.6891, 0.4834, 0.5603]]}}, "values": {"formation_energy_eV_per_atom": -0.035, "energy_above_hull_meV_per_atom": 419, "cohesive_energy_eV_per_atom": 4.79, "band_gap_eV": 1.54, "gap_is_direct": true, "least_direct_gap_eV": 1.54, "density_g_per_cm3": 1.59, "volume_Å3_per_atom": 9.06, "magnetic_order": "none", "covalent_groups_of_non_metals_per_formula_unit": {"C7H7N3O2": 1}, "dimensions_of_bonding": 0, "is_polar": true, "nearest_neighbours_Å": {"H–N": 1.01, "C–H": 1.08, "O–N": 1.24, "C–N": 1.3, "C–C": 1.37}, "neighbours": {"C1, C2, C3 and C7": "1 H at 1.08 Å and 2 C at 1.37 to 1.41 Å (C–C–C 118 to 121°)", "C4": "2 C at 1.40 Å and 1 N at 1.43 Å", "C5": "1 H at 1.09 Å, 1 N at 1.30 Å and 1 C at 1.43 Å (N–C–C 122°)", "C6": "3 C (2 at 1.41 and 1 at 1.43 Å)", "H1, H2, H5, H6 and H7": "1 C at 1.08 to 1.09 Å", "H3 and H4": "1 N at 1.01 to 1.02 Å, facing 1 O at 2.05 to 2.21 Å (N–H···O 144 to 176°)", "O1 and O2": "1 N at 1.24 Å", "N1": "2 O at 1.24 Å (122° apart) and 1 C at 1.43 Å", "N2": "2 H at 1.01 and 1.02 Å (118° apart) and 1 N at 1.33 Å", "N3": "1 C at 1.30 Å and 1 N at 1.33 Å (C–N–N 117°)"}, "lowest_mixture_of_other_formulas": [{"formula": "NH4CH2O2N", "space_group": "Ibam", "share_of_atoms": 0.579, "formation_energy_eV_per_atom": -0.731, "structure_is_from": "the Materials Project"}, {"formula": "C", "share_of_atoms": 0.289}, {"formula": "C3H6N6", "space_group": "P2_1/c", "share_of_atoms": 0.132, "formation_energy_eV_per_atom": -0.23}], "energy_above_that_mixture_meV_per_atom": 419}, "measured": ["Measured at 120 K: a = 3.707 Å, b = 6.396 Å, c = 15.405 Å and β = 95.06° (Glidewell et al., Acta Crystallographica C, 2004; COD 2013804). The relaxed volume is 5.3% smaller. In the measured cell, the relaxed fractional coordinates put every atom but H within 0.14 Å of its measured place, and every H within 0.49 Å. A measured place of H is often rough, above all where it was found with X-rays, which hardly see H and put it too near the atom that it is bonded to.", "Measured: volume 9.57 Å³/atom (120 K, diffraction)."], "notes_on_the_results": {"notes": ["DFT reaches this structure both by itself and after a learned potential has taken the relaxation's first steps. No distortion of lower symmetry was looked for, except any that an order of spins or orbitals brings, so the crystal may be unstable against one.", "Its volume ends 5% smaller than in the measured structure from which it began. The calculation leaves out thermal and zero-point expansion.", "The strongest bonds, judged by their lengths, form separate C₇H₇O₂N₃ groups, and the shortest contact between those is H–O at 2.05 Å. Between atoms other than H it is O–N at 3.07 Å.", "No moments survive from a start with parallel spins.", "The band gap is direct, at the zone-boundary point k = (0.5, 0, 0). The valence bands are as high at the zone-boundary point k = (0.5, 0.5, 0), to within 0.01 eV. Here k is in the reciprocal axes of the conventional cell.", "In our tests on crystals of molecules, so narrow a gap in r²SCAN+rVV10 was typically 25 to 40% narrower than HSE06's, which may itself be too narrow."]}, "run_times": {"relaxation_and_ground_state": ["The learned potential PET-MAD, first guess at the structure, which DFT may not use (38 atoms): 61 s on 4 vCPUs (AMD EPYC).", "r²SCAN+rVV10 single point, 2 runs (38 atoms, 24 k-points, spin-polarised): 8 to 12 s each on 16 vCPUs (AMD EPYC).", "r²SCAN+rVV10 relaxation, 4 runs (38 atoms): from 8 s (30 k-points, 2 steps) to 37 s (24 k-points, 20 steps) on 16 vCPUs (AMD EPYC), summing to 72 s.", "r²SCAN+rVV10 single point with band energies, 2 runs (38 atoms, 30 k-points): 7 s (bands at 31 k-points) and 19 s (bands at 93 k-points) on 16 vCPUs (AMD EPYC).", "Together these used 36 vCPU-minutes."]}}